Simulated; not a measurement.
{"title": "On ScF₃(100) at its fivefold site, one Sc atom takes 2 OiPr in exchange for the surface's halide", "sort": "ligand exchange", "process": "A model of a step in thermal atomic layer etching. Materials and reagents are varied systematically, so this pair needn't be a known or workable etch.", "surface": "ScF₃(100) at its fivefold site. The reacting atom is one of the top Sc atoms, chosen for its low coordination. It starts with 5 F as neighbours, of which no F is terminal.", "notation": "Each energy is that of its equation's right side less the left, so it's negative where energy is released. What isn't in square brackets is a gas. OiPr is isopropoxide.", "series": [{"series": "On fluorides and fluorinated surfaces, a metal atom takes 2 OiPr in exchange for the surface's halide", "what_changes": "the surface", "here": "ScF₃(100) at its fivefold site"}, {"series": "On ScF₃(100) at its fivefold site, one Sc atom takes 2 of an anionic ligand in exchange for the surface's halide", "what_changes": "the ligand", "here": "OiPr"}, {"series": "On ScF₃(100) at its fivefold site, one Sc atom takes one OiPr after another", "what_changes": "their number", "here": 2}], "method": {"slab": "The slab was cut from the crystal, at r²SCAN+rVV10's lattice, as a stoichiometric and nonpolar one whose ending the learned potential PET-MAD chose. Both its sides were relaxed in r²SCAN+rVV10 before its lowest atoms were held. For this record DFT relaxed all but the 35 held atoms of the slab's 120 (Sc₃₀F₉₀), in a periodic cell of 12.72 by 12.72 Å at 90° (1.62 nm²) that is 32.5 Å high.", "dft": "Plane-wave PAW DFT in our DFT code, with a cutoff of 570 eV (around which the plane waves fade out), the Γ point alone, Gaussian smearing of 0.02 eV and a dipole correction. Each gas is one molecule in a box, at the same cutoff. Structures were converged on r²SCAN+rVV10's own forces, to 0.03 eV/Å unless a doubt says otherwise, by our optimiser, in which a learned potential only chooses the next point. Each energy is then a single point with a search for lower electronic states, magnetic ones included. The values in HSE06-D3(BJ), rev-vdW-DF2, RPBE and ωB97M-V are such single points on r²SCAN+rVV10's structures, and not those methods' own minima or saddles. RPBE has no dispersion term, so can put a state that dispersion binds, as it does a large adsorbed molecule, far too high.", "search": "Each changed surface was searched with the potential PET-MAD-S 1.6, learned from r²SCAN without spin, with D3(BJ) added, in 144 to 528 relaxations from random starts, short hot dynamics, ligands placed anew and hops of anions. Only forms in which every ligand is whole and bonded to the reacting atom, and no other metal atom has moved by over 1.6 Å, were counted. Those counts include a deeper search, from new starts and with more moves of anions, for the surface with 2 OiPr on its Sc atom and 2 F fewer and the surface without its Sc atom and 3 F. The vacancy was also searched without the limit on moves. More starts were then made from these states' forms and their relatives' (with other ligands, or more or fewer, on this slab or a like one), and most were first relaxed and ranked with a second learned potential. Such a start led DFT to the given form of [the surface with 1 OiPr on its Sc atom and 1 F fewer], [the surface without its Sc atom and 3 F] and [the surface without its Sc atom and 3 F, with its other metal atoms free to change sites]. This record's counts and times leave out that ranking, and the starts that weren't kept. Molecules' shapes and spins were searched with the learned potential OrbMol-v2. DFT relaxed the lowest one or few of each, and its own lowest is given. A lower form may exist.", "crystal": "The bulk crystal is ScF₃ in the space group Pm-3m, relaxed in r²SCAN+rVV10, with a 5×5×5 mesh of k-points."}, "known_errors": ["This sort missed our check against the temperatures at which chlorosilanes and TiCl₄ begin to etch fluoride powders, which tests only an order. Over 17 cases, the energy of an atom's whole removal from one flat face in r²SCAN+rVV10 put 28 of 38 like pairs (74%) in the measured order, where the mark was 75% and chance gives 50%. Those cases rest on seven slabs, and no other ligand or sort of surface was tested.", "A search with twice the effort and another seed led DFT to a form of one of the changed surfaces over 0.1 eV lower in 11 of 46 repeated cases (by up to 1.33 eV). Those repeats were made without any deeper search. On halides, slabs with 1.5 to 2.1 times the atoms changed 12 cases' energies by 0.076 eV on average (2.1% of their mean size), and by at most 0.22. VASP, on the same structures and where it found the same total moments, changed 26 cases' energies by 0.035 eV on average (1.3% of their mean size), and by at most 0.18. A finer k-mesh changed 24 cases' energies by 0.007 eV on average (0.2% of their mean size), and by at most 0.08.", "With two or more ligands on the atom, one search alone can miss a far lower form. ", "Molecules and crystals passed our check of the changes between like cases, against measured or tabulated enthalpies, which include the vibrations that these energies lack. r²SCAN+rVV10's mean errors, with their shares of the enthalpies' mean size, were 0.17 eV (5%) for 19 sublimations of halides, 0.10 eV (9%) for 13 gaseous dimers and adducts, 0.31 eV (33%) for 9 gas reactions that each exchange two to four F for Cl (half of it from InF₃ alone) and 0.33 eV (35%) for 4 reactions that form gaseous acetylacetonates. In the first two groups its values mostly lie above the enthalpies. On r²SCAN+rVV10's structures the four shares were 4, 8, 50 and 52% in HSE06-D3(BJ); 11, 10, 39 and 46% in rev-vdW-DF2; 43, 42, 41 and 53% in RPBE; 4, 5, 35 and 24% in ωB97M-V.", "Energies are electronic ones, extrapolated to no smearing, with no zero-point, thermal or entropy terms and no spin–orbit coupling. They hold for this slab and coverage, and the slab's size wasn't varied for this case.", "These are differences between minima. No barrier was calculated, nor any decomposition of the ligands, and each gas is the one written molecule, though some would condense or form larger ones."], "doubts": ["Some of these results are doubtful; see the notes after them."], "values": [{"quantity": "energy to take up the last ligand from its acid", "definition": "[the surface with 1 OiPr on its Sc atom and 1 F fewer] + iPrOH → [the surface with 2 OiPr on its Sc atom and 2 F fewer] + HF", "eV": {"r²SCAN+rVV10": 0.57, "HSE06-D3(BJ)": 0.59, "rev-vdW-DF2": 0.64, "RPBE": 1.42, "ωB97M-V": 0.59}, "agreement": "The 4 methods with dispersion agree on the sign, and span 0.07 eV, or 12% of r²SCAN+rVV10's value. RPBE, without dispersion, has the same sign as r²SCAN+rVV10."}, {"quantity": "energy for the atom to leave with its ligands", "definition": "[the surface with 2 OiPr on its Sc atom and 2 F fewer] → [the surface without its Sc atom and 3 F] + ScF(OiPr)₂", "eV": {"r²SCAN+rVV10": 5.38, "HSE06-D3(BJ)": 5.68, "rev-vdW-DF2": 4.92, "RPBE": 3.5, "ωB97M-V": 5.45}, "agreement": "The 4 methods with dispersion agree on the sign, and span 0.76 eV, or 14% of r²SCAN+rVV10's value. RPBE, without dispersion, has the same sign as r²SCAN+rVV10."}, {"quantity": "energy for the atom to leave as its plain halide", "definition": "[the starting surface] → [the surface without its Sc atom and 3 F] + ScF₃", "eV": {"r²SCAN+rVV10": 5.04, "HSE06-D3(BJ)": 5.53, "rev-vdW-DF2": 4.78, "RPBE": 4.57, "ωB97M-V": 5.09}, "agreement": "The 4 methods with dispersion agree on the sign, and span 0.75 eV, or 15% of r²SCAN+rVV10's value. RPBE, without dispersion, has the same sign as r²SCAN+rVV10."}, {"quantity": "energy of the whole removal from this site", "definition": "[the starting surface] + 2 iPrOH → [the surface without its Sc atom and 3 F] + ScF(OiPr)₂ + 2 HF", "eV": {"r²SCAN+rVV10": 6.06, "HSE06-D3(BJ)": 6.45, "rev-vdW-DF2": 5.74, "RPBE": 5.7, "ωB97M-V": 6.07}, "agreement": "The 4 methods with dispersion agree on the sign, and span 0.71 eV, or 12% of r²SCAN+rVV10's value. RPBE, without dispersion, has the same sign as r²SCAN+rVV10."}, {"quantity": "energy of the vacancy's healing", "definition": "[the surface without its Sc atom and 3 F] → [the surface without its Sc atom and 3 F, with its other metal atoms free to change sites]", "eV": {"r²SCAN+rVV10": -0.47, "HSE06-D3(BJ)": -0.46, "rev-vdW-DF2": -0.44, "ωB97M-V": -0.5}}, {"quantity": "energy of the whole removal from the bulk crystal", "definition": "[one Sc atom's share of the bulk crystal] + 2 iPrOH → ScF(OiPr)₂ + 2 HF", "eV": {"r²SCAN+rVV10": 4.78, "HSE06-D3(BJ)": 4.61, "rev-vdW-DF2": 4.23, "RPBE": 3.61, "ωB97M-V": 4.77}, "agreement": "The 4 methods with dispersion agree on the sign, and span 0.55 eV, or 12% of r²SCAN+rVV10's value. RPBE, without dispersion, has the same sign as r²SCAN+rVV10."}], "notes": ["In the search for the surface with 2 OiPr on its Sc atom and 2 F fewer, the learned potential met a form 0.24 eV below its own lowest, in which a ligand was no longer bonded to the reacting atom, and which DFT didn't calculate. That form was passed over, so the state may be metastable.", "The energies of leaving and removal are to the vacancy at the atom's own site. Adding the energy of healing gives them once its neighbours have moved. The healed form includes a wider rearrangement of the slab."], "states": {"about": "All of these are r²SCAN+rVV10's, unless a key names another method. An atom's number is its place in the cell, and a bonded neighbour is any atom within about 1.3 times the sum of the covalent radii. A slab's gap and edges are those of the whole thin slab at its k-points, surface states and underside included, so they aren't the material's own. Where a molecule has no bound empty level, its LUMO is a state of its box. The dipole is the whole cell's, and is positive where its positive end is on top. Numbers differ from state to state. Positions are those of the reacting atom, its ligands and their bonded neighbours, or of the atoms around a vacancy, with the vacuum along +z.", "each": [{"state": "the starting surface", "formula": "Sc₃₀F₉₀", "bonded_neighbours_Å": {"Sc23": "F70 1.92, F97 1.98, F98 1.99, F99 1.99, F92 1.99"}, "bonds_that_tie_it_to_the_surface_Å": {"Sc23": [1.92, 1.98, 1.99, 1.99, 1.99]}, "bader_charges_e": {"Sc23": 2.27}, "gap_eV": {"r²SCAN+rVV10": 5.96, "HSE06-D3(BJ)": 7.66}, "band_edges_from_the_vacuum_eV": {"r²SCAN+rVV10": {"highest_filled": -10.08, "lowest_empty": -4.12}, "HSE06-D3(BJ)": {"highest_filled": -11.18, "lowest_empty": -3.52}}, "dipole_e_Å": 0.01, "positions_Å": "Sc23 8.91 1.27 15.91; F70 8.82 1.41 13.99; F92 10.78 0.63 16.08; F97 9.55 3.12 16.28; F98 7.06 1.87 16.30; F99 8.31 -0.61 16.11"}, {"state": "the surface with 1 OiPr on its Sc atom and 1 F fewer", "formula": "Sc₃₀C₃H₇OF₈₉", "other_starts_relaxed_by_dft_lie_higher_by_eV": [0.13, 0.18, 0.18, 0.23], "bonded_neighbours_Å": {"Sc23": "F70 2.01, F97 2.01, F99 2.01, F92 2.10, F98 2.11, O120 2.15"}, "bonds_that_tie_it_to_the_surface_Å": {"Sc23": [2.01, 2.01, 2.01, 2.1, 2.11]}, "ligands'_bonds_to_metal_atoms_Å": ["OiPr: O120–Sc23 2.15, O120–Sc30 2.06"], "rise_from_its_starting_place_Å": -0.02, "bader_charges_e": {"Sc23": 2.26, "O120": -1.23, "sum over the ligands": -0.63}, "gap_eV": {"r²SCAN+rVV10": 4.49, "HSE06-D3(BJ)": 5.94}, "dipole_e_Å": 0.79}, {"state": "the surface with 2 OiPr on its Sc atom and 2 F fewer", "formula": "Sc₃₀C₆H₁₄O₂F₈₈", "other_starts_relaxed_by_dft_lie_higher_by_eV": [0.0, 0.22, 0.22], "bonded_neighbours_Å": {"Sc23": "F96 2.02, F69 2.03, F97 2.03, F91 2.12, O130 2.17, O119 2.20, H134 2.18, C131 2.66"}, "bonds_that_tie_it_to_the_surface_Å": {"Sc23": [2.02, 2.03, 2.03, 2.12]}, "ligands'_bonds_to_metal_atoms_Å": ["OiPr: O119–Sc23 2.20, O119–Sc30 2.06", "OiPr: O130–Sc23 2.17, O130–Sc26 2.12, C131–Sc23 2.66"], "rise_from_its_starting_place_Å": 0.06, "bader_charges_e": {"Sc23": 2.23, "O119": -1.23, "O130": -1.22, "sum over the ligands": -1.29}, "gap_eV": {"r²SCAN+rVV10": 4.27, "HSE06-D3(BJ)": 5.73}, "band_edges_from_the_vacuum_eV": {"r²SCAN+rVV10": {"highest_filled": -7.28, "lowest_empty": -3.02}, "HSE06-D3(BJ)": {"highest_filled": -8.11, "lowest_empty": -2.38}}, "dipole_e_Å": 1.0, "positions_Å": "Sc23 9.18 1.17 15.97; Sc26 5.26 2.48 16.30; Sc30 12.46 0.09 16.05; F69 8.60 1.42 14.04; F91 10.92 0.65 14.88; F96 9.76 3.10 16.15; F97 8.41 -0.70 16.05; O119 10.86 0.56 17.25; C120 11.01 0.42 18.67; C121 12.49 0.36 19.00; C122 10.28 -0.82 19.16; H123 10.59 1.31 19.15; H124 12.96 -0.54 18.56; H125 13.02 1.25 18.66; H126 12.66 0.28 20.08; H127 9.23 -0.82 18.86; H128 10.33 -0.89 20.25; H129 10.74 -1.72 18.74; O130 7.24 1.83 16.70; C131 7.64 1.69 18.08; C132 7.69 3.03 18.80; C133 6.80 0.66 18.81; H134 8.68 1.29 18.09; H135 6.68 3.42 18.91; H136 8.12 2.90 19.79; H137 8.31 3.75 18.27; H138 6.76 -0.28 18.28; H139 7.22 0.47 19.80; H140 5.79 1.05 18.95"}, {"state": "iPrOH", "formula": "C₃H₈O", "bonded_neighbours_Å": {"H1": "O2 0.96"}, "bader_charges_e": {"H1": 0.55, "O2": -1.11}}, {"state": "HF", "formula": "HF", "bonded_neighbours_Å": {"H1": "F2 0.92"}, "bader_charges_e": {"H1": 0.72, "F2": -0.72}}, {"state": "the surface without its Sc atom and 3 F", "formula": "Sc₂₉F₈₇", "other_starts_relaxed_by_dft_lie_higher_by_eV": [0.4, 0.5, 0.62, 0.79], "bonded_neighbours_Å": {"Sc13": "F39 1.91, F69 2.00, F68 2.00, F70 2.00, F61 2.01", "Sc25": "F100 1.99, F109 2.03, F77 2.04, F90 2.04, F99 2.08, F101 2.21", "Sc23": "F97 2.00, F108 2.01, F95 2.02, F71 2.03, F92 2.11, F96 2.16", "Sc24": "F74 1.98, F98 2.00, F94 2.00, F108 2.13, F97 2.13, F99 2.14", "Sc28": "F86 2.00, F105 2.01, F106 2.03, F89 2.04, F109 2.11, F100 2.14", "F95": "Sc23 2.02, Sc22 2.11", "F90": "Sc25 2.04, Sc29 2.09"}, "gap_eV": {"r²SCAN+rVV10": 5.6, "HSE06-D3(BJ)": 7.32}, "dipole_e_Å": 0.18, "positions_Å": "Sc13 8.92 1.25 11.89; Sc23 7.74 -3.77 15.88; Sc24 6.18 -6.68 15.83; Sc25 3.96 2.60 15.89; Sc28 1.01 4.07 15.81; F90 2.55 1.25 15.30; F95 9.05 -5.18 15.27"}, {"state": "ScF(OiPr)₂", "formula": "ScC₆H₁₄O₂F", "bonded_neighbours_Å": {"Sc1": "O3 1.87, O14 1.87, F2 1.87"}, "bader_charges_e": {"Sc1": 2.09, "F2": -0.75, "O3": -1.27, "O14": -1.27}, "homo_lumo_gap_eV": {"r²SCAN+rVV10": 4.31, "HSE06-D3(BJ)": 5.3}, "positions_Å": "Sc1 11.42 8.86 7.59; F2 12.31 9.58 6.11; O3 9.55 8.89 7.65; C4 8.17 8.80 7.90; C5 7.92 8.67 9.39; C6 7.59 7.64 7.12; H7 7.71 9.73 7.54; H8 8.37 7.75 9.77; H9 8.35 9.51 9.93; H10 6.85 8.64 9.61; H11 8.03 6.70 7.46; H12 6.51 7.58 7.25; H13 7.80 7.75 6.05; O14 12.40 8.15 9.01; C15 12.93 7.61 10.19; C16 11.81 7.03 11.04; C17 13.71 8.68 10.94; H18 13.62 6.80 9.91; H19 11.26 6.28 10.48; H20 11.11 7.82 11.33; H21 12.20 6.57 11.95; H22 13.05 9.49 11.24; H23 14.50 9.09 10.30; H24 14.18 8.27 11.84"}, {"state": "ScF₃", "formula": "ScF₃", "bonded_neighbours_Å": {"Sc1": "F3 1.84, F4 1.84, F2 1.84"}, "bader_charges_e": {"Sc1": 2.16, "F4": -0.72}}, {"state": "the surface without its Sc atom and 3 F, with its other metal atoms free to change sites", "formula": "Sc₂₉F₈₇", "other_starts_relaxed_by_dft_lie_higher_by_eV": [0.77, 0.79, 0.99, 1.0, 1.0, 1.1, 1.26], "bonded_neighbours_Å": {"Sc29": "F69 1.92, F96 1.96, F97 2.02, F91 2.02, F95 2.12", "F95": "Sc22 2.11, Sc29 2.12", "F69": "Sc29 1.92, Sc13 2.10", "F97": "Sc29 2.02, Sc23 2.17", "F96": "Sc29 1.96, Sc25 2.12", "F91": "Sc29 2.02, Sc26 2.12", "Sc26": "F81 1.95, F103 2.03, F104 2.04, F98 2.08, F109 2.09, F91 2.12", "Sc21": "F63 1.96, F105 2.04, F93 2.07, F107 2.10, F108 2.10, F92 2.10"}, "gap_eV": {"r²SCAN+rVV10": 5.53, "HSE06-D3(BJ)": 7.13}, "dipole_e_Å": 1.14}]}, "notes_on_the_results": {"doubts": ["In the surface without its Sc atom and 3 F, 3 atoms that lay over 6 Å from the site have moved by over 0.9 Å, so its energy includes a wider rearrangement, and may depend on the cell.", "Against the bulk crystal the vacancy costs 1.28 eV in r²SCAN+rVV10 but 1.83 in HSE06-D3(BJ), so its form may be peculiar to the former."]}, "run_times": ["r²SCAN+rVV10 relaxation in our DFT code, with the learned potential PET-MAD choosing the steps, 24 runs (116 to 140 atoms): 44 to 315 s each on 16 vCPUs (AMD EPYC, AMD EPYC 9755, Intel Xeon, Intel Xeon Platinum 8259CL).", "r²SCAN+rVV10 single point in our DFT code, with a search for lower electronic states, 24 runs (116 to 140 atoms): 87 to 434 s each on 16 vCPUs (AMD EPYC, AMD EPYC 9755, Intel Xeon).", "search for low forms with the learned potential PET-MAD and D3(BJ), 5 runs (116 to 140 atoms): 1,313 to 4,165 s each on 16 vCPUs (AMD EPYC, Intel Xeon).", "search for low forms with the learned potential PET-MAD and D3(BJ), 3 runs (116 to 120 atoms): 1,536 to 3,007 s each on 32 vCPUs (AMD EPYC).", "rev-vdW-DF2 single point in our DFT code, with a search for lower electronic states, 5 runs (116 to 140 atoms): 55 to 161 s each on 16 vCPUs (AMD EPYC, AMD EPYC 9755).", "RPBE single point in our DFT code, with a search for lower electronic states, 5 runs (116 to 140 atoms): 38 to 120 s each on 16 vCPUs (AMD EPYC, AMD EPYC 9755).", "HSE06-D3(BJ) single point in our DFT code, with a search for lower electronic states, 4 runs (116 to 130 atoms): 18 to 27 s each on one H100.", "ωB97M-V single point in our DFT code, with a search for lower electronic states (120 atoms): 54 s on one H200.", "ωB97M-V single point in our DFT code, with a search for lower electronic states, 4 runs (116 to 140 atoms): 52 to 63 s each on one H100.", "HSE06-D3(BJ) single point in our DFT code, with a search for lower electronic states (140 atoms): 833 s on 16 vCPUs (AMD EPYC 9755).", "a run of our DFT code that needed more memory (140 atoms): 1,473 s on 16 vCPUs (Intel Xeon Platinum 8488C).", "search for a molecule's low forms with the learned potential OrbMol-v2, 4 runs (2 to 24 atoms): 13 to 126 s each on 8 vCPUs (AMD EPYC).", "r²SCAN+rVV10 relaxation of a molecule in our DFT code, with the learned potential OrbMol-v2 choosing the steps, 4 runs (2 to 24 atoms): 12 to 92 s each on 16 vCPUs (AMD EPYC, Intel Xeon).", "r²SCAN+rVV10 single point of a molecule in our DFT code, with a search for lower electronic states, 3 runs (2 to 12 atoms): 32 to 40 s each on 8 vCPUs (AMD EPYC).", "rev-vdW-DF2 single point of a molecule in our DFT code, with a search for lower electronic states, 3 runs (2 to 12 atoms): 18 to 24 s each on 8 vCPUs (AMD EPYC).", "RPBE single point of a molecule in our DFT code, with a search for lower electronic states, 3 runs (2 to 12 atoms): 9 to 14 s each on 8 vCPUs (AMD EPYC).", "HSE06-D3(BJ) single point of a molecule in our DFT code, with a search for lower electronic states, 3 runs (2 to 12 atoms): 19 to 32 s each on 8 vCPUs (AMD EPYC).", "a run of our DFT code that needed more memory (12 atoms): 41 s on 8 vCPUs (AMD EPYC).", "ωB97M-V single point of a molecule in our DFT code, with a search for lower electronic states (12 atoms): 16 s on one H200.", "ωB97M-V single point of a molecule in our DFT code, with a search for lower electronic states, 2 runs (2 to 4 atoms): 60 to 66 s each on 8 vCPUs (AMD EPYC).", "r²SCAN+rVV10 single point of a molecule in our DFT code, with a search for lower electronic states (24 atoms): 115 s on 16 vCPUs (AMD EPYC 9755).", "rev-vdW-DF2 single point of a molecule in our DFT code, with a search for lower electronic states (24 atoms): 44 s on 16 vCPUs (Intel Xeon).", "RPBE single point of a molecule in our DFT code, with a search for lower electronic states (24 atoms): 51 s on 16 vCPUs (Intel Xeon).", "HSE06-D3(BJ) single point of a molecule in our DFT code, with a search for lower electronic states (24 atoms): 81 s on 16 vCPUs (Intel Xeon 6975P-C).", "ωB97M-V single point of a molecule in our DFT code, with a search for lower electronic states (24 atoms): 286 s on 16 vCPUs (Intel Xeon).", "r²SCAN+rVV10 single point of the bulk crystal in our DFT code, with a search for lower electronic states (4 atoms): 5 s on 16 vCPUs (AMD EPYC).", "rev-vdW-DF2 single point of the bulk crystal in our DFT code, with a search for lower electronic states (4 atoms): 4 s on 16 vCPUs (AMD EPYC).", "RPBE single point of the bulk crystal in our DFT code, with a search for lower electronic states (4 atoms): 5 s on 16 vCPUs (AMD EPYC).", "HSE06-D3(BJ) single point of the bulk crystal in our DFT code, with a search for lower electronic states (4 atoms): 13 s on one H200.", "ωB97M-V single point of the bulk crystal in our DFT code, with a search for lower electronic states (4 atoms): 16 s on one H200."]}